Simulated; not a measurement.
{"formula": "Sr2MgSi2O7", "space_group": "P-42_1m", "property": "an insulator's gap by self-consistent GW, with excitons in the screening", "method": {"name": "QSGW with the vertex, starting from the crystal as relaxed in r²SCAN", "program": "VASP 6.6.1; our DFT code", "as_run": ["QSGW with the vertex, by VASP on top of our DFT code's G₀W₀, on the structure that r²SCAN relaxed in our DFT code, without spin–orbit coupling or phonons. Starting from HSE06, the levels and orbitals are iterated in both G and the screening, first plainly and then with the attraction between electrons and holes in the screening."], "by_quantity": ["band gap, least direct gap: QSGW with the vertex"], "in_general": "Quasiparticle self-consistent GW, with a vertex that adds the attraction between electrons and holes to its screening, and so removes most of plain QSGW's excess. A like method missed measured gaps by 0.3 eV on average over 101 crystals (Großmann and colleagues, 2025). Spin–orbit coupling and phonons, which both narrow gaps, are left out. Our DFT code calculates the first step and VASP the further cycles. Our own scripts extrapolate the first step in plane waves and k-points, add the cycles' change, corrected for their coarse mesh, and interpolate onto denser bands.", "caveats": ["The vertex's step is from 4 k-points, with 68 filled bands and 36 empty ones. The numerical error is about ±0.43 eV, its largest part from the vertex's bands and cycles.", "Those differ slightly, which adds to the error of any difference between the runs, and can by itself fail a check."]}, "notes": ["QSGW with the vertex, by VASP on top of our DFT code's G₀W₀, on the structure that r²SCAN relaxed in our DFT code, without spin–orbit coupling or phonons. Starting from HSE06, the levels and orbitals are iterated in both G and the screening, first plainly and then with the attraction between electrons and holes in the screening.", "The attraction between electrons and holes makes the electrons screen more strongly, and that is what narrows the gap."], "structure": {"cell": {"a": 8.013, "c": 5.163}, "sites": [["Sr", "4e", 0.1653, 0.6653, 0.492], ["Mg", "2a", 0, 0, 0], ["Si", "4e", 0.3613, 0.8613, 0.0561], ["O", "2c", 0, 0.5, 0.8369], ["O", "4e", 0.3601, 0.8601, 0.7454], ["O", "8f", 0.0794, 0.1899, 0.8019]], "relaxed_in": "r²SCAN", "starting_structure": "a measured one from the Crystallography Open Database"}, "values": {"band_gap_by_QSGW_with_the_vertex_in_eV": 8.97, "least_direct_gap_by_QSGW_with_the_vertex_in_eV": 9.29}, "notes_on_the_results": {"notes": ["Band gap by QSGW with the vertex: 8.97 eV, indirect, from Z to Γ. The least direct gap is 9.29 eV, at Γ.", "Between the two edge states HSE06 gives a gap of 6.32 eV, one step of GW from it gives 8.18, QSGW gives 9.39 and QSGW with the vertex gives 8.97."], "on_the_method": {"uncertainty_of_the_calculation": {"band gap": "0.43 eV"}}}, "run_times": {"this_calculation": ["Our DFT code, G₀W₀@HSE06 quasiparticle energies with their ground state (24 atoms, 8 k-points, 833 bands, 100 eV screening cutoff): 2.6 min on 4 vCPUs (Intel Xeon).", "Our DFT code, G₀W₀@HSE06 quasiparticle energies with their ground state (24 atoms, 16 k-points, 833 bands, 100 eV screening cutoff): 2.0 min on 16 vCPUs (Intel Xeon).", "Our DFT code, G₀W₀@r²SCAN quasiparticle energies with their ground state (24 atoms, 2 k-points, 833 bands, 100 eV screening cutoff): 12 s on 4 vCPUs (AMD EPYC).", "Our DFT code, G₀W₀@r²SCAN quasiparticle energies with their ground state, 2 runs (24 atoms, 2 k-points): 92 s (890 bands, 105 eV screening cutoff) and 20 min (1,676 bands, 165 eV screening cutoff) on 4 vCPUs (AMD EPYC).", "Our DFT code, G₀W₀@r²SCAN quasiparticle energies with their ground state (24 atoms, 2 k-points, 3,236 bands, 260 eV screening cutoff): 21 min on 16 vCPUs (Intel Xeon).", "Our DFT code, r²SCAN single point with band energies, 2 runs (24 atoms, 24 k-points): 7 s (bands at 2 k-points) and 16 s (bands at 1 k-point) on 4 vCPUs."]}}